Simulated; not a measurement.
{"formula": "Li2NpTiS4", "space_group": "P2/m", "property": "magnetic ground state among collinear orders", "method": {"name": "r²SCAN", "program": "dft", "known_error": "On compounds of Ce, Yb and the actinides in our tests, it told rightly whether a magnet has a net moment or is an antiferromagnet in 29 of 41, and gave moments to 30 of 43 that have no magnetic order."}, "notes": ["The moments are spins alone, and a site's is that within a sphere whose radius is about 0.4 of its atom's shortest bond.", "A label such as S1 counts that element's sites, in the structure's order.", "The values with spin–orbit coupling rest on a further run, with no atom moved and the spins started along c. All the others leave it out. A small change in an actinide's spin doesn't show that the coupling matters little.", "A partly filled 5f shell has several states in r²SCAN, and a calculation can end in one that is up to 0.1 eV per atom above the lowest, with another gap and another ranking of the magnetic orders.", "The moments on neptunium are the spins alone, without the orbital moment, which opposes the spin and is usually as large or larger. The real moments on neptunium, and their order, may be quite different, or they may vanish.", "r²SCAN puts the filled 5f levels of neptunium too high and the empty ones too low, so the real gap may be much wider than r²SCAN's.", "The ground state's two gaps alone don't show whether spin–orbit coupling has inverted the bands."], "caution": "Some of these results are doubtful; see the notes after them.", "values": {"magnetic_order": "antiferromagnetic", "kind_of_order_is_decided_in_this_method": false, "net_moment_μB_per_formula_unit": 0.0, "site_moments_μB": {"Np": [3.3, -3.3], "Ti": [1.09, -1.09], "S1": [0.03, -0.03], "S2": [0.05, -0.05]}, "with_spin_orbit": {"sizes_of_spin_moments_μB": {"Np": 3.12, "Ti": 1.1}}, "without_it_on_the_same_k_points": {"sizes_of_spin_moments_μB": {"Np": 3.3, "Ti": 1.09}}, "list_of_orders": [{"order": "the ground state's order (spins opposed in none of the Np–Ti pairs at 3.73 Å and all of the Np–Np pairs at 6.53 Å)", "energy_meV_per_magnetic_atom": -1.6}, {"order": "spins opposed in none of the Np–Ti pairs at 3.73 Å and half of the Np–Np pairs at 6.53 Å", "energy_meV_per_magnetic_atom": -0.7}, {"order": "parallel spins", "energy_meV_per_magnetic_atom": 0}, {"order": "spins opposed in all of the Np–Ti pairs at 3.73 Å and all of the Np–Np pairs at 6.53 Å", "energy_meV_per_magnetic_atom": 128}, {"order": "Np opposed to Ti (spins opposed in all of the Np–Ti pairs at 3.73 Å and none of the Np–Np pairs at 6.53 Å)", "energy_meV_per_magnetic_atom": 130}]}, "structure": {"cell": {"a": 6.436, "b": 3.791, "c": 6.534, "beta": 109.14}, "sites": [["Li", "1a", 0, 0, 0], ["Li", "1e", 0.5, 0.5, 0], ["Np", "1f", 0, 0.5, 0.5], ["Ti", "1g", 0.5, 0, 0.5], ["S", "2m", 0.2641, 0, 0.7544], ["S", "2n", 0.2739, 0.5, 0.2654]], "relaxed_in": "r²SCAN", "starting_structure": "a calculated one from the Alexandria database"}, "ground_state": {"method": "r²SCAN", "program": "dft", "energy_above_hull_meV_per_atom": 66}, "notes_on_the_results": {"notes": ["By their coarse meshes of k-points, the list's energies can be several meV off.", "The magnetic order is undecided, since the lowest states are too close to rank with confidence. One of them has a net moment of 5.0 μB per formula unit, and the values are for another. Spins are parallel out to 6.44 Å, and opposed in all of the Np–Np pairs at 6.53 Å and in all of the Ti–Ti pairs at 6.53 Å. The spins form alternating (001) layers, 6.2 Å apart.", "This is the lowest state found from 14 collinear starts. The list's distances and energies, per Np or Ti atom, are from rougher runs with fewer k-points, on the structure relaxed from parallel spins. With the full k-points, and relaxed only where that promised a gain, this state lies 1.6 meV per Np or Ti atom below parallel spins. Relaxing this order promised next to no gain, so its structure is the one to which the parallel start relaxed. The list leaves out further states, from +22 up."]}}